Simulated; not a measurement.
{"formula": "LiMnAsO4", "space_group": "Pnma", "property": "band gap and magnetic moments under pressure", "method": {"name": "r²SCAN+U (U = 1.7 eV on Mn), from cells of slightly less and more volume with the shape and atoms relaxed, at 0 K", "program": "dft", "known_error": "In our tests of r²SCAN on nine mostly stiff crystals without moments, the gap's dE/d ln V was on average 1.0 eV from the measured one and its dE/dP 7 meV per GPa, though a soft crystal's error per GPa can be many times that, and those tests say nothing of a magnet's slopes."}, "notes": ["The remaining notes are on the crystal's structure and ground state.", "In our tests on oxides of divalent Mn or Ni, the gap in r²SCAN with a U was mostly too narrow, by up to 1.8 eV.", "r²SCAN+U can choose the wrong magnetic order, or give one to a crystal that really has none."], "values": {"gap_slope_with_pressure_meV_per_GPa": -26.7, "gap_slope_with_log_volume_eV": 2.21, "least_direct_gap_slope_with_log_volume_eV": 2.41, "log_moment_slope_with_log_volume": 0.05, "hydrostatic_bulk_modulus_GPa": 83.0}, "structure": {"cell": {"a": 10.734, "b": 6.164, "c": 4.916}, "sites": [["Li", "4a", 0, 0, 0], ["Mn", "4c", 0.2229, 0.25, 0.484], ["As", "4c", 0.41, 0.25, 0.9249], ["O", "4c", 0.0538, 0.25, 0.7169], ["O", "4c", 0.407, 0.25, 0.2657], ["O", "8d", 0.1639, 0.5358, 0.2753]], "relaxed_in": "r²SCAN+U (U = 1.7 eV on Mn)", "starting_structure": "a calculated one from the Materials Project"}, "ground_state": {"method": "r²SCAN+U", "program": "dft", "energy_above_hull_meV_per_atom": 0, "band_gap_eV": 2.7, "magnetic_order": "antiferromagnetic"}, "notes_on_the_results": {"notes": ["With 2% less and more volume (steps of 0.02 in ln V), and the shape and atoms relaxed, in the same magnetic order, the pressure changes by +1.73 and −1.59 GPa, which is a bulk modulus of 83.0 GPa. Each 1% of volume changes a by 0.38%, b by 0.31% and c by 0.31%.", "The r²SCAN+U gap changes by −44 meV when squeezed and by +44 meV when stretched, so dE/d ln V is 2.21 eV and dE/dP is −26.7 meV per GPa.", "The least direct gap changes by −48 meV when squeezed and by +48 meV when stretched, so its dE/d ln V is 2.41 eV and its dE/dP is −29.0 meV per GPa.", "The integral of the spin density's size, which is 0.70 μB per atom, changes by −0.10% when squeezed and by +0.10% when stretched, so d ln m/d ln V is 0.05."]}, "run_times": {"this_property": ["r²SCAN+U relaxation in a fixed cell, 6 runs (28 atoms, 120 k-points, spin-polarised): from 31 s (2 steps) to 1.9 min (5 steps) on 16 vCPUs, summing to 7.9 min.", "r²SCAN+U single point with band energies, 3 runs (28 atoms, 120 k-points, bands at 40 k-points, spin-polarised): 43 to 49 s each on 16 vCPUs (Intel Xeon), summing to 2.3 min.", "Together these used 2.7 vCPU-hours."]}}